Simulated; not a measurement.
{"material": "amorphous SiO₂/largely crystalline HfO₂ with an oxide layer of 50% Ag and 50% Dy", "family": "dipole layers between amorphous silica and largely crystalline hafnia", "design": {"dopant": "Ag", "codopant": "Dy", "share": 50}, "added_cations_1e14_per_cm2": {"Ag": 3.63, "Dy": 3.63}, "method": "Learned potentials made this structure. NEP89 quenched the two films, and PET-MAD relaxed them, and then, with every mass set to 25 u, melted the middle of the stack at 5000 K, held it at 3200 K for 4.5 ps, cooled it to 1400 K in 9 ps and then to 100 K, and relaxed it. r²SCAN in our DFT code at 500 eV (PAW, Γ point, dipole correction) then relaxed it for up to 12 steps, towards 0.12 eV/Å. Atoms tagged 0 stayed where the potentials put them, and those tagged 2 moved as one body. The undoped stacks' and crystalline oxides' values were calculated beforehand in our DFT code, with the same PAW files. A threshold shift is the vacuum step of a blank, which is the same stack with a layer of HfO₂, less this stack's. The learned potential is poor for open 4f shells, so it melted Y in place of Dy, and only the DFT relaxation tells the two apart. There Dy is trivalent, with its 4f electrons held in the core, so their levels are left out of the gap.", "check_against_measurements": "This method missed its check: for six elements, differences between mean shifts were 0.32 V off, where 0.25 was allowed and predicting no change gives 0.44. That supports a large change's direction, and not its size. The other quantities are unchecked. No measured shift was compared for Ag. Measured with Dy alone, in other stacks: about −0.25 V from a 1 nm cap, of which an unknown share reached the interface (Van Elshocht et al., Journal of Vacuum Science and Technology B 27, 209, 2009).", "limits": "There is no silicon channel, gate metal or fixed charge, and the layer was put at the interface by hand. The potentials have no explicit long-range electrostatics. PET-MAD's energies favour large dipoles more than r²SCAN's do, so it probably exaggerates differences between layers. The slab's free faces can set its gap. The melt's height is fixed by an assumed volume for each oxide, which the added thickness mostly repeats.", "note": "This is one small glass. Its step scatters from glass to glass by 0.6 to 1.2 V, depending on the layer, so only the mean of many is a prediction. A state's shares are as our DFT code divides it among the atoms, and another division would give other shares.", "caution": "Some of these results are doubtful; see the notes after them.", "zero_of_the_shifts": "The blank only adds HfO₂ to HfO₂, which should shift nothing, yet its vacuum step lies 0.26 ± 0.05 V from that of the stack with no layer, for an unknown cause. So the zero of these shifts is unsure by about that much, and those from the blank were mostly more negative than the measured ones.", "threshold_shift_of_all_cells_V": {"mean": -0.834, "standard_error": 0.084, "cells": 120, "mean_from_the_stack_with_no_layer": -0.566}, "r2SCAN": {"vacuum_step_hafnia_less_silica_eV": -1.407, "slab_gap_eV": 2.674, "highest_filled_state_shares": {"O": 0.34, "Si": 0.02, "Hf": 0.0, "Ag": 0.63, "Dy": 0.01}, "lowest_empty_state_shares": {"O": 0.42, "Si": 0.05, "Hf": 0.0, "Ag": 0.52, "Dy": 0.0}, "threshold_shift_V": -0.21, "largest_force_left_eV_per_angstrom": 0.161, "dopants": {"Ag": {"effective_coordination_number": 2.68, "oxygen_bond_angstrom": 2.27, "share_of_its_oxygens_on_Si": 1.0, "share_of_its_oxygens_on_Hf": 0.0}, "Dy": {"effective_coordination_number": 4.24, "oxygen_bond_angstrom": 2.214, "share_of_its_oxygens_on_Si": 0.87, "share_of_its_oxygens_on_Hf": 0.2}}, "Si_O_Si_bridges": 39, "oxygens_on_one_Si": 18, "O_O_bonds": 0}, "structure_from_the_learned_potentials": {"cell_angstrom": [10.5, 10.5, 29.0], "elements": "O O O O Si O Si O O O O O Si O O Si Si Si O Si Si O O O Si O Si O O Si O O O Si O O O O O Si Si O O Si O O O O O Si Si O O O O O O Si Si O Si O O O Si Si O O Si O O Si O O Hf Hf O O O O O O O O O Hf Hf O Hf O Hf Hf Hf Hf O O Hf O Hf O O O O O O O O Hf Hf O Hf Hf Hf O O O Hf O O O O O O Hf O Hf O O O O O O Hf Hf O O O Hf O O O O Hf Hf Ag O Dy Dy Dy Dy O O O Ag Ag Ag O O O O", "tags": "1011000011011110101110010000111011011111000100010111010000001110010100101121121211222112121112222122121112122222112222212112111112122121111222121111111111111111", "positions_angstrom": [[6.834, 6.594, 12.276], [8.443, 6.073, 7.846], [0.215, 3.726, 13.995], [6.907, 0.041, 13.942], [9.724, 2.888, 8.327], [2.887, 0.908, 8.031], [4.263, 3.494, 6.999], [10.034, 6.24, 5.836], [1.439, 6.546, 11.627], [5.239, 0.154, 11.962], [4.219, 4.968, 6.332], [9.746, 6.693, 10.205], [3.511, 1.828, 9.322], [5.263, 8.418, 13.344], [10.028, 7.93, 12.609], [7.697, 0.242, 5.857], [4.019, 4.858, 14.682], [8.454, 5.959, 6.212], [7.146, 1.62, 10.955], [7.424, 5.074, 11.905], [8.072, 7.34, 16.126], [3.634, 6.554, 8.194], [2.22, 6.694, 6.03], [9.094, 0.052, 11.711], [1.938, 1.7, 6.945], [7.77, 4.581, 5.622], [6.352, 8.117, 6.116], [4.83, 7.526, 5.972], [7.767, 5.104, 10.294], [5.993, 0.551, 10.599], [9.431, 2.646, 11.915], [3.028, 2.708, 6.243], [8.908, 8.861, 9.01], [8.986, 5.574, 9.318], [8.655, 2.882, 7.14], [9.293, 1.804, 9.48], [8.21, 2.659, 14.279], [6.383, 3.961, 12.326], [2.619, 1.996, 10.59], [8.807, 1.473, 11.013], [7.491, 9.409, 8.5], [9.236, 10.458, 5.413], [0.541, 7.594, 7.931], [6.086, 7.069, 13.665], [6.641, 9.567, 5.384], [3.904, 3.24, 8.592], [10.012, 4.357, 8.962], [6.666, 9.746, 9.858], [6.643, 8.289, 7.699], [5.438, 10.028, 13.49], [9.295, 3.398, 13.362], [2.56, 0.34, 17.689], [7.672, 0.173, 7.491], [8.804, 4.948, 12.823], [0.144, 10.117, 7.698], [0.609, 8.67, 5.529], [5.844, 3.1, 6.828], [0.024, 8.908, 8.779], [0.727, 7.261, 6.33], [7.322, 1.73, 5.305], [0.246, 7.542, 11.208], [2.764, 4.867, 13.673], [4.283, 0.252, 14.348], [1.306, 0.767, 5.773], [0.179, 10.134, 6.068], [2.475, 6.991, 16.243], [0.671, 2.4, 7.746], [0.73, 8.815, 10.227], [3.73, 6.478, 6.597], [7.495, 7.1, 5.57], [4.92, 1.032, 9.524], [7.357, 3.101, 6.211], [10.299, 5.298, 19.985], [10.3, 1.858, 20.036], [7.434, 7.126, 23.267], [1.18, 3.617, 19.58], [5.071, 5.366, 20.014], [8.581, 1.877, 23.695], [5.027, 3.622, 18.112], [8.908, 3.628, 21.882], [5.052, 1.887, 20.031], [3.201, 8.473, 16.306], [3.331, 5.373, 23.693], [0.934, 3.624, 21.689], [0.895, 8.876, 23.648], [1.152, 0.118, 19.518], [8.983, 1.873, 18.46], [8.583, 8.875, 23.695], [6.452, 3.669, 19.539], [6.182, 3.629, 21.683], [3.849, 9.029, 18.252], [3.772, 1.934, 18.445], [0.99, 7.073, 19.56], [7.434, 3.627, 23.269], [3.337, 8.88, 23.692], [6.141, 8.878, 23.636], [4.773, 8.879, 22.162], [7.798, 0.247, 18.001], [10.025, 8.877, 22.173], [3.336, 1.877, 23.691], [5.027, 0.192, 18.084], [3.653, 3.627, 21.874], [10.318, 8.945, 20.002], [2.327, 5.372, 19.86], [2.558, 3.564, 18.036], [3.657, 7.127, 21.882], [2.283, 8.848, 19.468], [4.773, 1.879, 22.162], [7.437, 0.125, 23.268], [0.892, 1.878, 23.65], [10.024, 1.878, 22.174], [2.186, 3.625, 23.272], [6.455, 0.147, 19.576], [7.817, 3.491, 17.979], [8.906, 7.13, 21.877], [6.136, 5.378, 23.639], [2.186, 7.127, 23.273], [6.183, 7.125, 21.681], [0.936, 7.13, 21.688], [7.538, 5.52, 19.44], [3.656, 0.13, 21.875], [7.578, 8.87, 19.75], [0.593, 10.49, 14.496], [2.191, 0.126, 23.274], [7.327, 7.638, 17.573], [6.341, 7.2, 19.484], [7.213, 7.449, 14.754], [10.301, 0.18, 18.035], [4.684, 3.435, 14.946], [0.889, 5.381, 23.64], [4.734, 7.149, 18.195], [8.579, 5.38, 23.692], [4.77, 5.376, 22.164], [3.724, 5.275, 18.395], [6.14, 1.88, 23.636], [5.047, 8.94, 19.997], [7.576, 1.898, 19.921], [9.077, 5.178, 18.122], [9.942, 7.133, 18.276], [8.909, 0.127, 21.883], [0.935, 0.126, 21.693], [6.184, 0.126, 21.682], [8.992, 9.02, 18.231], [10.02, 5.38, 22.168], [3.409, 8.813, 8.524], [8.714, 5.862, 16.257], [2.397, 10.406, 15.408], [9.265, 9.787, 13.88], [6.18, 2.378, 13.754], [0.695, 5.763, 13.599], [2.332, 1.809, 19.85], [10.319, 3.542, 18.052], [3.504, 5.661, 16.102], [2.653, 3.378, 12.134], [2.676, 6.047, 9.983], [7.91, 8.491, 11.473], [2.094, 6.688, 17.8], [1.323, 7.03, 15.183], [9.043, 8.66, 16.071], [5.143, 5.92, 14.18]]}, "structure_after_r2SCAN": {"cell_angstrom": [10.5, 10.5, 29.0], "elements": "O O O O Si O Si O O O O O Si O O Si Si Si O Si Si O O O Si O Si O O Si O O O Si O O O O O Si Si O O Si O O O O O Si Si O O O O O O Si Si O Si O O O Si Si O O Si O O Si O O Hf Hf O O O O O O O O O Hf Hf O Hf O Hf Hf Hf Hf O O Hf O Hf O O O O O O O O Hf Hf O Hf Hf Hf O O O Hf O O O O O O Hf O Hf O O O O O O Hf Hf O O O Hf O O O O Hf Hf Ag O Dy Dy Dy Dy O O O Ag Ag Ag O O O O", "tags": "1011000011011110101110010000111011011111000100010111010000001110010100101121121211222112121112222122121112122222112222212112111112122121111222121111111111111111", "positions_angstrom": [[6.939, 6.611, 12.111], [8.443, 6.073, 7.846], [0.331, 3.803, 13.925], [7.254, 0.093, 13.656], [9.724, 2.888, 8.327], [2.887, 0.908, 8.031], [4.263, 3.494, 6.999], [10.034, 6.24, 5.836], [1.492, 6.387, 11.505], [5.271, 0.015, 11.865], [4.219, 4.968, 6.332], [9.727, 6.688, 10.195], [3.516, 1.814, 9.307], [5.482, 8.482, 13.425], [10.223, 7.914, 12.558], [7.697, 0.242, 5.857], [4.183, 4.952, 14.523], [8.454, 5.959, 6.212], [7.187, 1.566, 10.962], [7.476, 5.045, 11.826], [8.604, 7.456, 15.732], [3.634, 6.554, 8.194], [2.22, 6.694, 6.03], [9.251, -0.038, 11.443], [1.938, 1.7, 6.945], [7.77, 4.581, 5.622], [6.352, 8.117, 6.116], [4.83, 7.526, 5.972], [7.764, 5.033, 10.216], [6.016, 0.54, 10.557], [9.423, 2.482, 12.069], [3.028, 2.708, 6.243], [8.911, 8.848, 8.994], [8.987, 5.566, 9.295], [8.655, 2.882, 7.14], [9.3, 1.858, 9.494], [8.311, 2.884, 14.428], [6.46, 3.923, 12.29], [2.624, 2.005, 10.58], [8.839, 1.442, 10.993], [7.491, 9.409, 8.5], [9.236, 10.458, 5.413], [0.541, 7.594, 7.931], [6.298, 7.096, 13.543], [6.641, 9.567, 5.384], [3.904, 3.24, 8.592], [10.012, 4.357, 8.962], [6.663, 9.735, 9.829], [6.643, 8.289, 7.699], [5.752, 10.091, 13.38], [9.381, 3.466, 13.38], [3.021, 0.688, 17.341], [7.672, 0.173, 7.491], [8.879, 4.936, 12.694], [0.144, 10.117, 7.698], [0.609, 8.67, 5.529], [5.844, 3.1, 6.828], [0.024, 8.908, 8.779], [0.727, 7.261, 6.33], [7.322, 1.73, 5.305], [0.355, 7.444, 11.132], [2.875, 4.948, 13.596], [4.764, 0.525, 14.27], [1.306, 0.767, 5.773], [0.179, 10.134, 6.068], [2.904, 7.368, 15.902], [0.671, 2.4, 7.746], [0.808, 8.754, 10.183], [3.73, 6.478, 6.597], [7.495, 7.1, 5.57], [4.95, 1.084, 9.512], [7.357, 3.101, 6.211], [10.793, 5.693, 19.565], [10.789, 2.224, 19.585], [7.949, 7.502, 22.85], [1.664, 3.994, 19.161], [5.574, 5.748, 19.614], [9.097, 2.252, 23.278], [5.519, 4.013, 17.73], [9.423, 4.003, 21.465], [5.558, 2.245, 19.602], [3.646, 8.839, 15.91], [3.846, 5.748, 23.276], [1.449, 3.999, 21.272], [1.41, 9.251, 23.231], [1.647, 0.507, 19.099], [9.467, 2.26, 17.99], [9.098, 9.25, 23.278], [6.961, 4.031, 19.137], [6.697, 4.004, 21.266], [4.332, 9.37, 17.871], [4.267, 2.316, 18.024], [1.509, 7.476, 19.177], [7.949, 4.002, 22.852], [3.852, 9.255, 23.275], [6.656, 9.253, 23.22], [5.288, 9.254, 21.745], [8.292, 0.602, 17.561], [10.54, 9.252, 21.756], [3.851, 2.252, 23.274], [5.509, 0.537, 17.664], [4.168, 4.002, 21.457], [10.8, 9.336, 19.582], [2.819, 5.743, 19.489], [3.042, 3.95, 17.65], [4.173, 7.502, 21.465], [2.794, 9.251, 19.13], [5.288, 2.254, 21.745], [7.952, 0.5, 22.852], [1.407, 2.253, 23.233], [10.54, 2.253, 21.757], [2.702, 4.0, 22.855], [6.946, 0.504, 19.132], [8.301, 3.911, 17.568], [9.421, 7.505, 21.46], [6.652, 5.753, 23.222], [2.702, 7.502, 22.856], [6.699, 7.5, 21.264], [1.451, 7.505, 21.271], [8.073, 5.821, 19.212], [4.172, 0.505, 21.458], [8.06, 9.197, 19.228], [0.977, 10.703, 14.15], [2.706, 0.501, 22.857], [7.982, 7.505, 17.254], [6.85, 7.497, 19.09], [7.518, 7.386, 14.554], [10.797, 0.518, 17.585], [4.746, 3.507, 14.92], [1.404, 5.756, 23.224], [5.278, 7.517, 17.77], [9.094, 5.755, 23.275], [5.285, 5.751, 21.747], [4.203, 5.655, 18.033], [6.656, 2.255, 23.219], [5.559, 9.296, 19.586], [8.084, 2.256, 19.464], [9.553, 5.602, 17.769], [10.523, 7.53, 17.841], [9.424, 0.502, 21.466], [1.45, 0.501, 21.276], [6.699, 0.501, 21.266], [9.51, 9.367, 17.797], [10.536, 5.755, 21.751], [3.302, 8.688, 8.64], [9.545, 6.132, 15.723], [2.756, 10.773, 15.121], [9.667, 9.919, 13.578], [6.338, 2.433, 13.829], [0.788, 5.883, 13.629], [2.836, 2.192, 19.439], [10.796, 3.958, 17.649], [3.835, 5.964, 15.84], [2.684, 3.453, 12.062], [2.738, 5.37, 9.899], [8.025, 8.479, 11.409], [2.651, 7.171, 17.502], [1.704, 7.348, 14.909], [9.354, 8.909, 15.672], [5.379, 5.888, 13.955]]}, "notes_on_the_results": {"known_limit": "Where our DFT code holds a lanthanide's 4f shell in the core, it uses pslibrary's PAW files with an added f projector. That projector was set by agreement with VASP, so a repeat in VASP isn't wholly independent. "}, "run_times": ["melt and quench of 2 cells with the learned potential PET-MAD, 64 runs (160 atoms): 2,062 to 4,887 s each on 4 vCPUs (AMD EPYC, Intel Xeon).", "r²SCAN relaxation in our DFT code, 120 runs (160 atoms): 135 to 909 s each on 16 vCPUs (AMD EPYC, Intel Xeon).", "HSE06 single point in our DFT code, 3 runs (160 atoms): 547 to 818 s each on 16 vCPUs (AMD EPYC)."]}